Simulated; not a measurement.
{"formula": "Ca2LaCo4Ga2", "space_group": "C2/m", "property": "Bader charges", "method": {"name": "r²SCAN, with Bader's analysis of the density", "program": "our DFT code", "known_error": "In our tests on over 100 crystals, our DFT code's and VASP's mean charges of an element differed by 0.01 e in the median, and by about 0.3 e at most, in perchlorates, where our DFT code's match a calculation with all the electrons."}, "notes": ["Sites are numbered by element in the order of the structure's list, and are given only where an element's atoms differ by 0.05 e or more.", "A Bader charge is not an oxidation state: in a salt it's usually smaller, and in an alloy it also counts how the atoms share the space.", "Our own script averages the atoms' charges, and gives any maximum of the density on a bond between two like atoms of a non-metal or metalloid to those atoms.", "Electrons between the atoms, as in an electride, count as an atom's unless the density has a maximum there.", "The remaining notes are on the crystal's structure and ground state.", "r²SCAN puts the magnetic metals Cr, Fe and Co too low in energy beside many of their compounds, so one that has been made can seem unstable, most of all where that element is among its competing phases.", "r²SCAN can give a metal moments that are too large, or that the real one lacks, and can choose the wrong order."], "structure": {"cell": {"a": 10.516, "b": 4.245, "c": 8.034, "beta": 104.36}, "sites": [["Ca", "4i", 0.3692, 0, 0.6133], ["La", "2a", 0, 0, 0], ["Co", "4i", 0.0787, 0, 0.6378], ["Co", "4i", 0.2373, 0, 0.9201], ["Ga", "4i", 0.333, 0, 0.2284]], "relaxed_in": "r²SCAN", "starting_structure": "a calculated one from the Open Quantum Materials Database"}, "values": {"mean_charges_e": {"Ca": 1.29, "La": 1.31, "Co": -0.69, "Ga": -0.56}, "charges_of_unlike_sites_e": {"Co1": -0.84, "Co2": -0.55}, "mean_basin_volumes_Å3": {"Ca": 14.6, "La": 24.9, "Co": 19.1, "Ga": 21.7}}, "ground_state": {"method": "r²SCAN", "program": "our DFT code", "energy_above_hull_meV_per_atom": 139, "magnetic_order": "ferromagnetic"}, "run_times": {"this_property": ["Our DFT code, r²SCAN single point with Bader charges (9 atoms, 576 k-points, spin-polarised): 66 s on 16 vCPUs (AMD EPYC)."]}}